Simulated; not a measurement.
{"property": "capture of carriers at a defect's level", "host": "zinc-blende InP", "formula": "InP", "space_group": "F-43m", "defect": "Pt on a site of In", "symbol": "Pt_In", "level": "(+1/0)", "series": ["Capture at the levels of Pt_In in zinc-blende InP", "Capture at the (+1/0) level of Pt_In in zinc-blende InP, alone and with a neighbouring defect", "Capture at the (+1/0) level of defects on a site of In in zinc-blende InP", "Capture at the (+1/0) level of Pt on a cation's site, in several hosts"], "method": "Every value is calculated by DFT, and not measured, in our plane-wave PAW DFT code. Each is under its method's name: the screened hybrid HSE06; DD-r²SCAN, which is r²SCAN with a share of 1/ε∞ = 0.103 of unscreened exact exchange; the middle-range hybrid HISS; or plain r²SCAN, whose gap is too narrow. The cell has 216 sites, on r²SCAN's lattice, with one mean-value k-point and smooth cutoffs centred on 330 eV (HSE06 and HISS) and 570 eV (DD-r²SCAN and r²SCAN). Each charge's start came from a search of many sites, shapes and spins in r²SCAN and HSE06. HSE06 relaxed those starts. To find two states that a downhill path joins, one charge's structure is then given the other charge and relaxed. Each method relaxed both states at those spins, and followed each along the line through the minima, with closed shells kept unpolarised. Lower electronic states were searched for at both minima's structures, and not at the other points. The points take a looser SCF tolerance than the default, which moved a test's energy by under 0.2 meV. Where the carrier leaves its orbital on the defect, the difference of the two curves is extended as a straight line. Levels have Kumagai and Oba's correction (Phys. Rev. B 89, 195205), and count from that method's own band edges. The ions beyond the cell are added, as a second vibration that a point charge displaces, to the relaxation energies, Huang–Rhys factors, light, barriers and cross-sections. Cross-sections follow Alkauskas, Yan and Van de Walle (Phys. Rev. B 90, 075202), on each method's anharmonic curves. All take HSE06's electron–phonon coupling with the bands within 26 meV of the edge, uncorrected for the cell's charge, and a point charge's Sommerfeld factor at HSE06's harmonic mean mass. That analysis is by our own code. There is no spin–orbit coupling, dispersion term, vibrational entropy or narrowing of the gap by vibrations.", "lab_check": {"result": "This kind missed most of the marks that were set before it was compared with measurements. Only its levels passed. The figures are HSE06's, mostly for Si, Ge and GaN, and no gate oxide or silicon nitride was checked.", "levels": "Passed in HSE06 and DD-r²SCAN, and missed in the other two. 55 of 57 were found, and missed by 0.13 eV on average (10% of the gap), and by up to 0.67. DD-r²SCAN's missed by 0.13, HISS's by 0.18 and r²SCAN's by 0.28. Differences within a host missed by 0.14 eV, which is 90% of their mean size, though those over 0.2 eV had the right sign in 93% of pairs. The only three in oxides (Ga₂O₃ and ZnO) were all about 0.4 eV too shallow (34 to 71% of their depth). HSE06's gaps of GaN and AlN are 8% too narrow, and the other hybrids' 5 to 16% too wide. Oxides' gaps may be further off.", "relaxation_energies": "Missed. 20 were too large by 0.17 eV on average (53% of the measured mean), as an offset and not a factor, and the other hybrids' were larger still. In GaN about 0.07 eV of that comes from how the measured ones are defined. Changes within a host were good to 28%, and those over 0.1 eV had the right sign in 96% of pairs. Ten phonon energies were 37% too low, largely as they leave out the ions beyond the cell.", "light": "Missed. All 16 energies were too low, by 0.45 eV on average (17%; DD-r²SCAN's missed by 12% and HISS's by 11%) and by up to 1.3 in ZnO, though changes over 0.2 eV within a host all had the right sign. Ten widths in GaN were within 11% on average, but their order was unreliable.", "cross_sections": "Missed badly. 30 of 44 got a value. The 16 that release under three times their relaxation energy were off by a median factor of 10, and by up to 10⁵. The other 14 were off by a median factor of about 6,000, and by up to 10¹⁰ or more, nearly all too low, as were all 7 at attractive centres.", "barriers": "Missed. The cross-sections' own had a value for only 11, which missed by 0.02 eV on average, or as much as their size. Of the 16 classical barriers on the curves, 8 were under 0.1 eV, and the rest were 0.12 to 2.3 eV. So a high barrier or a small cross-section here doesn't show that the real capture is slow."}, "known_error": "A random sample, of 69 levels of 25 defects, was repeated in HSE06 in a cell about twice as large, at one k-point. In gaps over 2 eV the levels moved by 0.3% of the gap on average, the relaxation energies by 1.5% of their mean and the barriers by 5% of theirs. In narrower gaps those were 1.3%, 7% and 27%, the last mostly in a few cases. Cross-sections typically moved under twofold, but at worst by over 10⁵ (in Ge). By the later, fuller set of those repeats, about one in nine distances between the minima, and one in seven Huang–Rhys factors, moved by 10% or more. Searching 26 crossings in all coordinates changed their barriers by about 20% of their mean, and lowered 5 by over 0.1 eV. In a small cell, VASP's HSE06 repeated 172 sums of the two relaxation energies to 0.3% of their mean in the wider gaps, and to 0.5% in the narrower. In one more it ended in another electronic state, and was 55% higher. A barrier that rests on an extended curve is rough. Searching 47 defects again, with three times the random moves, found a state that was over 0.1 eV lower at 5 of their 154 stable charges (3%), all in oxides.", "definitions": "Q is the mass-weighted distance along the straight line from the higher charge's minimum (x = 0) to the lower's (x = 1). A charge's relaxation energy is its energy at the other's structure above its own minimum. Its phonon energy is from the cell's curvature along Q about that minimum, and its Huang–Rhys factor counts the phonons in its relaxation. A barrier on the curves is the least classical energy at which the two states meet, with the carrier at its band's edge. Tunnelling or a crossing off the line can make a real activation energy far lower, and a repulsive centre's field adds to it. Marcus's is (released − λ)²/4λ, for the mean relaxation energy λ, where the two are within twofold. A capture is inverted if it releases more than the final charge's relaxation energy. Light's energies are vertical ones, between the level and that band's edge. They're given where they lie in the gap and both charges keep the carrier on the defect, and don't show that it glows. A width is at half height, for a Gaussian. It takes one vibration along the line for all those in the cell, and so is narrower than they would give wherever soft and stiff ones both take part. A cross-section is for direct capture by many phonons alone, into one final structure, and is the coefficient over √(3kT/m), with the density-of-states mass. It leaves out capture through excited or hydrogen-like states, other vibrations, Auger capture and light, so a real one can be far larger. The carrier is taken to be in its band, though many oxides trap holes by themselves. A host's atom between the sites, with an empty site beside it, has sometimes just swung aside by about 1 Å, with its bonds whole. A small v is a vacancy.", "notes_with_values_in_HSE06_unless_they_name_another_method": ["Some of these results are doubtful; see the notes after them."], "band_gap_eV": {"HSE06": 1.35, "DD-r²SCAN": 1.48, "HISS": 1.73, "r²SCAN": 1.03}, "level_above_valence_band_eV": {"HSE06": 0.29, "DD-r²SCAN": 0.33, "HISS": 0.3, "r²SCAN": 0.21}, "distance_between_the_minima_u½Å": {"HSE06": 2.29, "DD-r²SCAN": 2.08, "HISS": 2.21, "r²SCAN": 1.95}, "longest_move_of_an_atom_Å": {"HSE06": 0.1, "DD-r²SCAN": 0.09, "HISS": 0.11, "r²SCAN": 0.08}, "part_of_each_relaxation_energy_from_ions_beyond_the_cell_eV": 0.03, "states": [{"charge": 1, "net_spin_μB": 2, "structure_in_HSE06": "One Pt lies on a 4-fold site of In, with 4 P at 2.33 to 2.37 Å.", "relaxation_energy_eV": {"HSE06": 0.13, "DD-r²SCAN": 0.12, "HISS": 0.16, "r²SCAN": 0.09}, "phonon_energy_meV": {"HSE06": 13, "DD-r²SCAN": 13, "HISS": 15, "r²SCAN": 12}, "Huang_Rhys_factor": {"HSE06": 8.6, "DD-r²SCAN": 7.4, "HISS": 9.2, "r²SCAN": 6.0}}, {"charge": 0, "net_spin_μB": 3, "structure_in_HSE06": "One Pt lies on a 4-fold site of In, with 4 P at 2.37 Å.", "relaxation_energy_eV": {"HSE06": 0.15, "DD-r²SCAN": 0.14, "HISS": 0.18, "r²SCAN": 0.11}, "phonon_energy_meV": {"HSE06": 14, "DD-r²SCAN": 15, "HISS": 16, "r²SCAN": 13}, "Huang_Rhys_factor": {"HSE06": 9.4, "DD-r²SCAN": 8.1, "HISS": 10.0, "r²SCAN": 6.8}}], "electron_capture": {"reaction": "Pt_In(+1) + e⁻ → Pt_In(0)", "centre": "attractive", "energy_released_eV": {"HSE06": 1.06, "DD-r²SCAN": 1.14, "HISS": 1.43, "r²SCAN": 0.82}, "barrier_on_the_curves_eV": {"HSE06": 1.09, "DD-r²SCAN": 1.42, "HISS": 1.77, "r²SCAN": 0.84}, "Marcus's_barrier_eV": {"HSE06": 1.49, "DD-r²SCAN": 2.03, "HISS": 2.35, "r²SCAN": 1.26}, "emitted_light_eV": {"HSE06": 0.91, "DD-r²SCAN": 1.01, "HISS": 1.25, "r²SCAN": 0.71}, "its_width_at_0_K_eV": {"HSE06": 0.13, "DD-r²SCAN": 0.13, "HISS": 0.15, "r²SCAN": 0.11}, "absorbed_light_that_frees_the_carrier_eV": {"HSE06": 1.19, "DD-r²SCAN": 1.26, "HISS": 1.59, "r²SCAN": 0.91}, "doubts_on_the_cross_section": "In HSE06 the capture releases over three times its relaxation energy, where one vibration gives far too little, and other routes usually take over. The coupling is that of one of several orbitals of nearly the same energy, so the carrier's own may differ. An attractive centre often captures much faster through its hydrogen-like states.", "direct_multiphonon_cross_section_at_300_K_cm²": {"HSE06": "under 1e-24", "DD-r²SCAN": "under 1e-24", "HISS": "under 1e-24", "r²SCAN": "under 1e-24"}, "in_HSE06": {"coupling_eV_per_u½Å": 0.001, "coupling_taken_at": "Pt_In(0)", "Sommerfeld_factor_at_300_K": 3.8}}, "hole_capture": {"reaction": "Pt_In(0) + h⁺ → Pt_In(+1)", "centre": "neutral", "energy_released_eV": {"HSE06": 0.29, "DD-r²SCAN": 0.33, "HISS": 0.3, "r²SCAN": 0.21}, "barrier_rests_on_an_extended_curve_in": "HSE06, DD-r²SCAN, HISS and r²SCAN", "barrier_on_the_curves_eV": {"HSE06": 0.06, "DD-r²SCAN": 0.12, "HISS": 0.04, "r²SCAN": 0.05}, "Marcus's_barrier_eV": {"HSE06": 0.04, "DD-r²SCAN": 0.08, "HISS": 0.03, "r²SCAN": 0.03}, "emitted_light_eV": {"HSE06": 0.16, "DD-r²SCAN": 0.22, "HISS": 0.14, "r²SCAN": 0.12}, "its_width_at_0_K_eV": {"HSE06": 0.11, "DD-r²SCAN": 0.11}, "absorbed_light_that_frees_the_carrier_eV": {"HSE06": 0.44, "DD-r²SCAN": 0.47, "HISS": 0.48, "r²SCAN": 0.32}, "direct_multiphonon_cross_section_at_300_K_cm²": {"HSE06": 9.8e-15, "DD-r²SCAN": 1.8e-15, "HISS": 1.4e-14, "r²SCAN": 1.4e-14}, "its_range_among_the_hybrids_in_decades": 0.9, "in_HSE06": {"coupling_eV_per_u½Å": 0.019, "coupling_taken_at": "Pt_In(+1)", "Sommerfeld_factor_at_300_K": 1.0, "coefficient_at_300_K_cm³_per_s": 1.4e-07, "cross_section_cm²": {"150 K": 5.4e-15, "450 K": 1.3e-14}, "its_activation_energy_near_300_K_eV": 0.02}}, "agreement_between_methods": {"the_level_lies": {"in the gap's lower half": "HSE06, DD-r²SCAN, HISS and r²SCAN"}, "the_lower_barrier_on_the_curves_is": {"the hole's": "HSE06, DD-r²SCAN, HISS and r²SCAN"}, "the_electron's_capture_is": {"inverted": "HSE06, DD-r²SCAN, HISS and r²SCAN"}, "the_hole's_capture_is": {"inverted": "HSE06, DD-r²SCAN, HISS and r²SCAN"}, "range_of_λ_among_the_hybrids_as_percent_of_its_mean": 29}, "atoms_in_HSE06": {"orbital_that_takes_the_carrier": "By Löwdin's projections at x = 0.5 and one k-point, which can make like atoms differ, it has 21% on P1 (mostly p), 21% on Pt1 (mostly d), 8% on P2 (mostly p) and 7% on P3 (mostly p), and 10% on the half of the atoms that is furthest from the defect.", "bonds_and_near_distances_that_change_most_Å_from_+1_to_0": ["P2–In1 2.636 → 2.580", "P1–In3 2.634 → 2.580", "In2–P3 2.634 → 2.580", "In4–P1 2.633 → 2.580", "P1–Pt1 2.328 → 2.371", "P2–Pt1 2.346 → 2.371"], "columns": "atom | place at x = 0, in Å from the defect's middle | move to x = 1, in Å | moments at x = 0 and 1, in μB | Bader charges likewise", "nearest_atoms": ["Pt1 | 0.00 0.00 0.00 | -0.02 -0.01 0.01 | 0.60 1.00 | -0.26 -0.21", "P1 | -1.30 -1.36 1.37 | -0.10 -0.01 0.01 | 0.10 0.25 | -0.55 -0.67", "P2 | 1.28 1.35 1.43 | 0.07 0.01 -0.05 | 0.18 0.25 | -0.62 -0.67", "P3 | 1.28 -1.42 -1.35 | 0.06 0.05 -0.01 | 0.18 0.25 | -0.63 -0.67", "P4 | -1.37 1.37 -1.36 | -0.02 -0.01 0.01 | 0.23 0.25 | -0.66 -0.67", "In1 | 2.86 2.91 0.00 | 0.03 0.00 0.01 | 0.01 0.04 | 0.97 0.97", "In2 | 2.86 0.00 -2.91 | 0.03 -0.01 0.00 | 0.01 0.04 | 0.97 0.97", "In3 | -2.91 -2.92 -0.03 | -0.03 -0.01 0.03 | 0.01 0.04 | 0.97 0.97", "In4 | -2.91 0.03 2.92 | -0.03 -0.04 0.01 | 0.02 0.04 | 0.97 0.97"]}, "curves_in_HSE06": {"columns": "x | Q in u½Å | the cell's energy in eV above its own minimum, of Pt_In(+1) | of Pt_In(0). Brackets mark a point that the curve leaves out, as one charge's electrons are changing their state there or before it, and a dash one that wasn't obtained.", "points": ["-4.99 | -11.41 | 2.582 | (3.916)", "-3.63 | -8.30 | 1.392 | 2.453", "-2.37 | -5.43 | 0.599 | 1.346", "-1.16 | -2.65 | 0.143 | 0.567", "0.00 | 0.00 | 0.000 | 0.124", "0.25 | 0.57 | 0.007 | 0.070", "0.50 | 1.14 | 0.026 | 0.031", "0.75 | 1.72 | 0.059 | 0.008", "1.00 | 2.29 | 0.103 | 0.000", "2.05 | 4.69 | (0.302) | 0.142", "3.16 | 7.22 | – | 0.604", "4.27 | 9.77 | – | 1.399", "5.46 | 12.49 | – | 2.582"]}, "host_crystal": {"primitive_cell_Å": ["2.9534 -2.9534 0.0000", "-2.9534 0.0000 -2.9533", "2.9534 2.9534 0.0000"], "supercell_matrix": [[-3, -6, -3], [-3, 0, 3], [-3, 0, -3]], "nearest_image_Å": 17.7, "means_over_directions_in_r²SCAN": {"optical_permittivity": 9.74, "static_permittivity": 12.7, "mean_longitudinal_optical_phonon_meV": 42}, "masses_of_one_band_and_valley_in_HSE06": {"electron": {"density_of_states": 0.081, "harmonic_mean": 0.081}, "hole": {"density_of_states": 0.68, "harmonic_mean": 0.17}}}, "notes_on_the_results": {"notes_with_values_in_HSE06_unless_they_name_another_method": ["In the search for starts Pt_In(+1) had another spin within 0.1 eV, so its spin is undecided.", "In the search for starts Pt_In(0) had another spin within 0.1 eV, so its spin is undecided.", "In this host bonds that should be equal can come out slightly unequal. "]}, "run_times": ["HSE06 relaxation and search for lower electronic states in our DFT code, 3 runs (216 atoms): 43 to 98 s each on one H100.", "HSE06 in our DFT code: both charges' relaxations, the points of both curves, and the searches for lower electronic states (216 atoms): 534 s on one H100.", "HSE06 relaxation of the perfect supercell, and band edges in the primitive cell, in our DFT code (216 atoms): 14 s on one H100.", "HSE06 electron–phonon couplings with the band edges in our DFT code (216 atoms): 319 s on one H100.", "DD-r²SCAN in our DFT code: both charges' relaxations, the points of both curves, and the searches for lower electronic states (216 atoms): 1,238 s on one H100.", "DD-r²SCAN relaxation of the perfect supercell, and band edges in the primitive cell, in our DFT code (216 atoms): 27 s on one H100.", "HISS in our DFT code: both charges' relaxations, the points of both curves, and the searches for lower electronic states (216 atoms): 622 s on one H100.", "HISS relaxation of the perfect supercell, and band edges in the primitive cell, in our DFT code (216 atoms): 26 s on one H100.", "r²SCAN in our DFT code: both charges' relaxations, the points of both curves, and the searches for lower electronic states (216 atoms): 6,292 s on 32 vCPUs (AMD EPYC 9755).", "r²SCAN relaxation of the perfect supercell, and band edges in the primitive cell, in our DFT code (216 atoms): 84 s on 32 vCPUs (AMD EPYC)."]}